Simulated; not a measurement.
{"formula": "La4IrO7", "space_group": "C2/m", "property": "surface energy and work function", "of": {"face": "(2 0 -1)", "termination": "O, with La at 0.65 Å beneath it as cut"}, "method": {"name": "r²SCAN on a slab", "program": "dft", "known_error": "In our r²SCAN tests on four faces of Fe and Ni, work functions were 0.25 to 1.0 eV too low, and Fe's mean surface energy matched measurement; other magnets' are untested."}, "notes": ["The slab was started in the crystal's magnetic order, and no other was tried at the face.", "The surface stress is rough: in our test on one face of a metal, it went from 0.8 to 1.9 N/m with the mesh and the thickness.", "The cut breaks 14.6 La–O (2.44 to 2.54 Å) bonds per nm², for the two new faces together.", "The slab is bare and stoichiometric. A learned potential (PET-OMat) chose its cut and starting positions, from which r²SCAN relaxed it. A reconstruction may have been missed, and no other thickness was tried.", "The values leave out spin–orbit coupling.", "The remaining notes are on the crystal's structure and ground state.", "Without a U, r²SCAN can turn an insulating oxide or halide with moments into a metal.", "r²SCAN can give a metal moments that are too large, or that the real one lacks, and can choose the wrong order."], "caution": "The crystal's structure or ground state is in some doubt; see the notes after the results.", "structure": {"cell": {"a": 13.613, "b": 3.939, "c": 9.494, "beta": 132.93}, "sites": [["La", "4i", 0.2488, 0, 0.8387], ["La", "4i", 0.4156, 0, 0.6133], ["Ir", "2a", 0, 0, 0], ["O", "2b", 0, 0.5, 0], ["O", "4i", 0.0911, 0, 0.895], ["O", "4i", 0.2044, 0, 0.5563], ["O", "4i", 0.3736, 0, 0.3107]], "relaxed_in": "r²SCAN", "starting_structure": "a calculated one from the Alexandria database", "slab": {"atoms": 24, "thickness_A": 13.6, "surface_cell": {"a": 3.94, "b": 7.23, "gamma": 105.8}}}, "values": {"surface_energy_J_per_m2": 0.73, "work_function_eV": 3.45, "tensile_surface_stress_averaged_over_directions_N_per_m": 2.8, "outer_atoms_move_out_from_slab_middle_A": {"O": -0.1}}, "ground_state": {"method": "r²SCAN", "program": "dft", "energy_above_hull_meV_per_atom": 60, "magnetic_order": "ferromagnetic", "kind_of_order_is_decided_in_this_method": false}, "notes_on_the_results": {"notes": ["The remaining notes are on the crystal's structure and ground state.", "The magnetic order is undecided, since the lowest states are too close to rank with confidence.", "The ground state's Fermi level lies about 0.6 eV below a gap of about 1.1 eV, with 1 hole between them for every 12 atoms.", "Spin–orbit coupling takes the ground state's largest spin moment from 0.27 to 0.12 μB."]}, "run_times": {"this_property": ["The learned potential PET-OMat, first guess at the structure, which DFT may not use (12 atoms): 11 s on 4 vCPUs (AMD EPYC).", "The learned potential PET-OMat, screening and relaxations of candidate slabs, 3 runs (at most 96 atoms): from 55 s (1 face) to 12 min (16 faces) on 16 vCPUs (AMD EPYC), summing to 14 min.", "r²SCAN relaxation in a fixed cell, 4 runs (spin-polarised, cell with vacuum): from 87 s (24 atoms, 50 k-points, 6 steps) to 9.3 min (60 atoms, 20 k-points, 9 steps) on 16 vCPUs (AMD EPYC), summing to 22 min.", "r²SCAN single point, 7 runs (spin-polarised): from 1.8 min (24 atoms, 112 k-points, cell with vacuum) to 10 min (60 atoms, 42 k-points, cell with vacuum) on 16 vCPUs, summing to 33 min.", "r²SCAN single point with band energies (72 atoms, 36 k-points, bands at 14 k-points, spin-polarised, cell with vacuum): 4.3 min on 16 vCPUs (AMD EPYC).", "Together these used 19 vCPU-hours.", "These runs were for 4 cuts of its faces together."]}}